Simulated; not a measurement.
{"material": "amorphous Si₀.₆Be₀.₄O₀.₉₇N₀.₄₂ on 4H-SiC", "family": "amorphous insulators on GaN and silicon carbide", "design": {"channel": "4H-SiC", "host": "Si", "guest": "Be", "share": 0.4, "nitrogen": 0.3}, "what": "one periodic stack of amorphous Si₀.₆Be₀.₄O₀.₉₇N₀.₄₂ and 4H-SiC(0001), with two interfaces", "formula": "Be20C120H24N24O56Si150", "method": "Quenched from the melt with the learned potential PET-MAD, and partly relaxed in r²SCAN with the channel's inner planes held. The barriers use this stack's line-up, HSE06 edges for the channel, and dielectric-dependent PBE0 edges for the vibrating glass. The channel is two mirrored halves, whose backs are capped with hydrogen and face each other across a gap.", "check_against_measurements": {"summary": "Barriers for holes were compared with 18 photoemission values from three groups, mostly of simple oxides on GaN. A change of insulator within one group's values was 0.63 eV off, against 1.03 eV for predicting no change, but among the metal oxides alone it was hardly better than predicting no change. Barriers for electrons failed the same check (1.6 eV off, no better than no change), and oxynitrides, the interface's own dipole and the other properties are unchecked.", "properties": {"barrier for holes": {"bar": "missed, with an error in a change of 0.63 eV, where 0.5 was allowed and predicting no change gives 1.03", "least_change_taken_as_resolved": "0.65 eV"}}, "failed": {"barrier for electrons": "an error in a change of 1.63 eV, against a bar of 0.50 and 1.60 for predicting no change"}}, "known_limit": "Against 12 measured cases on GaN and SiC, ten of this method's conduction edges were within about 0.8 eV, as often high as low. MgO's was about 3 eV too low, and that of an oxide of Al and Ti 1.5 eV too high. So a change in the barrier for electrons between insulators was no better than predicting none.", "caveats": ["By our own rule, a cell is partly crystallised if its cations' strongest Bragg peak is over half a perfect crystal's. Glassy ones have 0.15 to 0.4 of it, and some lie between.", "The hybrid's gaps of these glasses can miss those of real films by about 2 eV either way. Silica's is 9.9 eV against a measured 8.9 (Afanas'ev and Stesmans, 2000), and MgO's barriers on GaN are 2.3 eV for holes and 0.1 for electrons, against a measured 1.2 and 2.8 (Supardan and colleagues, 2019)."], "against_photoemission": "This very pair wasn't compared. In the check's SiO₂ on 4H-SiC, the insulator's conduction edge over the channel's valence edge is 0.13 eV above one group's measured value, and the barrier for holes is 0.88 eV above one group's measured value. Nitrogen moves the valence edge, and this design may miss by another amount.", "quench_ps": 13.8, "partly_crystallised": false, "strongest_bragg_peak_of_the_cations": 0.225, "barriers_ev": {"electrons": 2.287, "holes": 1.536}, "r2scan_gap_at_one_k_point_ev": 2.329, "largest_force_left_ev_angstrom": 0.066, "structure_from_learned_potential": {"lattice_angstrom": [[9.228, 5.328, 0.0], [-9.228, 5.328, 0.0], [0.0, 0.0, 44.422]], "sites_fractional": [["Si", 0.9984, 0.4987, 0.6155], ["Si", 0.1687, 0.8415, 0.6133], ["Si", 0.9908, 0.996, 0.6185], ["Si", 0.166, 0.3374, 0.6165], ["Si", 0.3347, 0.6809, 0.6183], ["Si", 0.3255, 0.1705, 0.6176], ["Si", 0.5084, 0.5123, 0.6187], ["Si", 0.6655, 0.8398, 0.6175], ["Si", 0.4996, 0.0084, 0.6148], ["Si", 0.6628, 0.3313, 0.6185], ["Si", 0.8437, 0.6664, 0.6154], ["Si", 0.8382, 0.1705, 0.6161], ["C", 0.1652, 0.6699, 0.6032], ["C", 0.3339, 0.0098, 0.601], ["C", 0.1604, 0.1675, 0.6036], ["C", 0.3365, 0.5089, 0.6055], ["C", 0.4987, 0.8384, 0.6023], ["C", 0.4969, 0.337, 0.6052], ["C", 0.6732, 0.6727, 0.6037], ["C", 0.8316, 0.001, 0.602], ["C", 0.6689, 0.1708, 0.6029], ["C", 0.8298, 0.4942, 0.6021], ["C", 0.0021, 0.8393, 0.6015], ["C", 0.0034, 0.338, 0.6016], ["Si", 0.1666, 0.6669, 0.56], ["Si", 0.3335, 0.0026, 0.5593], ["Si", 0.1648, 0.166, 0.5606], ["Si", 0.3344, 0.5023, 0.5611], ["Si", 0.4999, 0.834, 0.5601], ["Si", 0.4993, 0.334, 0.5611], ["Si", 0.6678, 0.6679, 0.5607], ["Si", 0.8331, 0.9997, 0.5602], ["Si", 0.6672, 0.1676, 0.5603], ["Si", 0.8321, 0.498, 0.5599], ["Si", 0.0001, 0.8351, 0.5596], ["Si", 0.0004, 0.3337, 0.5596], ["C", 0.1667, 0.5, 0.5462], ["C", 0.3333, 0.8333, 0.5462], ["C", 0.1667, 1.0, 0.5462], ["C", 0.3333, 0.3333, 0.5462], ["C", 0.5, 0.6667, 0.5462], ["C", 0.5, 0.1667, 0.5462], ["C", 0.6667, 0.5, 0.5462], ["C", 0.8333, 0.8333, 0.5462], ["C", 0.6667, 1.0, 0.5462], ["C", 0.8333, 0.3333, 0.5462], ["C", 0.0, 0.6667, 0.5462], ["C", 0.0, 0.1667, 0.5462], ["Si", 0.1667, 0.5, 0.5035], ["Si", 0.3333, 0.8333, 0.5035], ["Si", 0.1667, 1.0, 0.5035], ["Si", 0.3333, 0.3333, 0.5035], ["Si", 0.5, 0.6667, 0.5035], ["Si", 0.5, 0.1667, 0.5035], ["Si", 0.6667, 0.5, 0.5035], ["Si", 0.8333, 0.8333, 0.5035], ["Si", 0.6667, 1.0, 0.5035], ["Si", 0.8333, 0.3333, 0.5035], ["Si", 0.0, 0.6667, 0.5035], ["Si", 0.0, 0.1667, 0.5035], ["C", 0.1667, 0.6667, 0.4893], ["C", 0.3333, 0.0, 0.4893], ["C", 0.1667, 0.1667, 0.4893], ["C", 0.3333, 0.5, 0.4893], ["C", 0.5, 0.8333, 0.4893], ["C", 0.5, 0.3333, 0.4893], ["C", 0.6667, 0.6667, 0.4893], ["C", 0.8333, 0.0, 0.4893], ["C", 0.6667, 0.1667, 0.4893], ["C", 0.8333, 0.5, 0.4893], ["C", 0.0, 0.8333, 0.4893], ["C", 0.0, 0.3333, 0.4893], ["Si", 0.1667, 0.6667, 0.4469], ["Si", 0.3333, 0.0, 0.4469], ["Si", 0.1667, 0.1667, 0.4469], ["Si", 0.3333, 0.5, 0.4469], ["Si", 0.5, 0.8333, 0.4469], ["Si", 0.5, 0.3333, 0.4469], ["Si", 0.6667, 0.6667, 0.4469], ["Si", 0.8333, 0.0, 0.4469], ["Si", 0.6667, 0.1667, 0.4469], ["Si", 0.8333, 0.5, 0.4469], ["Si", 0.0, 0.8333, 0.4469], ["Si", 0.0, 0.3333, 0.4469], ["C", 1.0, 0.5, 0.4328], ["C", 0.1667, 0.8333, 0.4328], ["C", 0.0, 0.0, 0.4328], ["C", 0.1667, 0.3333, 0.4328], ["C", 0.3333, 0.6667, 0.4328], ["C", 0.3333, 0.1667, 0.4328], ["C", 0.5, 0.5, 0.4328], ["C", 0.6667, 0.8333, 0.4328], ["C", 0.5, 1.0, 0.4328], ["C", 0.6667, 0.3333, 0.4328], ["C", 0.8333, 0.6667, 0.4328], ["C", 0.8333, 0.1667, 0.4328], ["Si", 1.0, 0.5, 0.3902], ["Si", 0.1667, 0.8333, 0.3902], ["Si", 0.0, 0.0, 0.3902], ["Si", 0.1667, 0.3333, 0.3902], ["Si", 0.3333, 0.6667, 0.3902], ["Si", 0.3333, 0.1667, 0.3902], ["Si", 0.5, 0.5, 0.3902], ["Si", 0.6667, 0.8333, 0.3902], ["Si", 0.5, 1.0, 0.3902], ["Si", 0.6667, 0.3333, 0.3902], ["Si", 0.8333, 0.6667, 0.3902], ["Si", 0.8333, 0.1667, 0.3902], ["C", 0.1667, 0.6667, 0.376], ["C", 0.3333, 0.0, 0.376], ["C", 0.1667, 0.1667, 0.376], ["C", 0.3333, 0.5, 0.376], ["C", 0.5, 0.8333, 0.376], ["C", 0.5, 0.3333, 0.376], ["C", 0.6667, 0.6667, 0.376], ["C", 0.8333, 0.0, 0.376], ["C", 0.6667, 0.1667, 0.376], ["C", 0.8333, 0.5, 0.376], ["C", 0.0, 0.8333, 0.376], ["C", 0.0, 0.3333, 0.376], ["H", 0.1667, 0.6667, 0.3519], ["H", 0.3333, 0.0, 0.3519], ["H", 0.1667, 0.1667, 0.3519], ["H", 0.3333, 0.5, 0.3519], ["H", 0.5, 0.8333, 0.3519], ["H", 0.5, 0.3333, 0.3519], ["H", 0.6667, 0.6667, 0.3519], ["H", 0.8333, 0.0, 0.3519], ["H", 0.6667, 0.1667, 0.3519], ["H", 0.8333, 0.5, 0.3519], ["H", 0.0, 0.8333, 0.3519], ["H", 0.0, 0.3333, 0.3519], ["Si", 0.9999, 0.5005, 0.9994], ["Si", 0.1685, 0.8352, 0.9986], ["Si", 0.9973, 0.0033, 0.0001], ["Si", 0.1645, 0.3399, 0.9985], ["Si", 0.3383, 0.6685, 0.0006], ["Si", 0.3315, 0.169, 0.9977], ["Si", 0.5008, 0.4997, 0.9995], ["Si", 0.6685, 0.8357, 0.0012], ["Si", 0.5014, 0.0047, 0.9999], ["Si", 0.6679, 0.3346, 0.0007], ["Si", 0.8345, 0.6678, 0.0005], ["Si", 0.83, 0.1676, 0.0017], ["C", 0.1684, 0.6678, 0.0135], ["C", 0.3334, 0.0025, 0.0125], ["C", 0.1665, 0.1713, 0.0122], ["C", 0.3336, 0.4999, 0.014], ["C", 0.5018, 0.8381, 0.0139], ["C", 0.4993, 0.3321, 0.0134], ["C", 0.6673, 0.6677, 0.0138], ["C", 0.8332, 0.0026, 0.0157], ["C", 0.6648, 0.1679, 0.0153], ["C", 0.8342, 0.5011, 0.0143], ["C", 0.0016, 0.837, 0.0136], ["C", 0.9984, 0.335, 0.0139], ["Si", 0.1667, 0.6668, 0.0563], ["Si", 0.3332, 0.0004, 0.0561], ["Si", 0.1669, 0.1679, 0.0559], ["Si", 0.3329, 0.4994, 0.0565], ["Si", 0.5003, 0.8345, 0.0568], ["Si", 0.4994, 0.3326, 0.0563], ["Si", 0.667, 0.6667, 0.0566], ["Si", 0.8335, 0.0004, 0.0574], ["Si", 0.6661, 0.1666, 0.0573], ["Si", 0.8337, 0.5001, 0.0568], ["Si", 0.0003, 0.8341, 0.0564], ["Si", 0.0001, 0.3341, 0.0567], ["C", 0.1667, 0.5, 0.0707], ["C", 0.3333, 0.8333, 0.0707], ["C", 0.1667, 1.0, 0.0707], ["C", 0.3333, 0.3333, 0.0707], ["C", 0.5, 0.6667, 0.0707], ["C", 0.5, 0.1667, 0.0707], ["C", 0.6667, 0.5, 0.0707], ["C", 0.8333, 0.8333, 0.0707], ["C", 0.6667, 1.0, 0.0707], ["C", 0.8333, 0.3333, 0.0707], ["C", 0.0, 0.6667, 0.0707], ["C", 0.0, 0.1667, 0.0707], ["Si", 0.1667, 0.5, 0.1134], ["Si", 0.3333, 0.8333, 0.1134], ["Si", 0.1667, 1.0, 0.1134], ["Si", 0.3333, 0.3333, 0.1134], ["Si", 0.5, 0.6667, 0.1134], ["Si", 0.5, 0.1667, 0.1134], ["Si", 0.6667, 0.5, 0.1134], ["Si", 0.8333, 0.8333, 0.1134], ["Si", 0.6667, 1.0, 0.1134], ["Si", 0.8333, 0.3333, 0.1134], ["Si", 0.0, 0.6667, 0.1134], ["Si", 0.0, 0.1667, 0.1134], ["C", 0.1667, 0.6667, 0.1276], ["C", 0.3333, 0.0, 0.1276], ["C", 0.1667, 0.1667, 0.1276], ["C", 0.3333, 0.5, 0.1276], ["C", 0.5, 0.8333, 0.1276], ["C", 0.5, 0.3333, 0.1276], ["C", 0.6667, 0.6667, 0.1276], ["C", 0.8333, 0.0, 0.1276], ["C", 0.6667, 0.1667, 0.1276], ["C", 0.8333, 0.5, 0.1276], ["C", 0.0, 0.8333, 0.1276], ["C", 0.0, 0.3333, 0.1276], ["Si", 0.1667, 0.6667, 0.1701], ["Si", 0.3333, 0.0, 0.1701], ["Si", 0.1667, 0.1667, 0.1701], ["Si", 0.3333, 0.5, 0.1701], ["Si", 0.5, 0.8333, 0.1701], ["Si", 0.5, 0.3333, 0.1701], ["Si", 0.6667, 0.6667, 0.1701], ["Si", 0.8333, 0.0, 0.1701], ["Si", 0.6667, 0.1667, 0.1701], ["Si", 0.8333, 0.5, 0.1701], ["Si", 0.0, 0.8333, 0.1701], ["Si", 0.0, 0.3333, 0.1701], ["C", 1.0, 0.5, 0.1841], ["C", 0.1667, 0.8333, 0.1841], ["C", 0.0, 0.0, 0.1841], ["C", 0.1667, 0.3333, 0.1841], ["C", 0.3333, 0.6667, 0.1841], ["C", 0.3333, 0.1667, 0.1841], ["C", 0.5, 0.5, 0.1841], ["C", 0.6667, 0.8333, 0.1841], ["C", 0.5, 1.0, 0.1841], ["C", 0.6667, 0.3333, 0.1841], ["C", 0.8333, 0.6667, 0.1841], ["C", 0.8333, 0.1667, 0.1841], ["Si", 1.0, 0.5, 0.2267], ["Si", 0.1667, 0.8333, 0.2267], ["Si", 0.0, 0.0, 0.2267], ["Si", 0.1667, 0.3333, 0.2267], ["Si", 0.3333, 0.6667, 0.2267], ["Si", 0.3333, 0.1667, 0.2267], ["Si", 0.5, 0.5, 0.2267], ["Si", 0.6667, 0.8333, 0.2267], ["Si", 0.5, 1.0, 0.2267], ["Si", 0.6667, 0.3333, 0.2267], ["Si", 0.8333, 0.6667, 0.2267], ["Si", 0.8333, 0.1667, 0.2267], ["C", 0.1667, 0.6667, 0.2409], ["C", 0.3333, 0.0, 0.2409], ["C", 0.1667, 0.1667, 0.2409], ["C", 0.3333, 0.5, 0.2409], ["C", 0.5, 0.8333, 0.2409], ["C", 0.5, 0.3333, 0.2409], ["C", 0.6667, 0.6667, 0.2409], ["C", 0.8333, 0.0, 0.2409], ["C", 0.6667, 0.1667, 0.2409], ["C", 0.8333, 0.5, 0.2409], ["C", 0.0, 0.8333, 0.2409], ["C", 0.0, 0.3333, 0.2409], ["H", 0.1667, 0.6667, 0.265], ["H", 0.3333, 0.0, 0.265], ["H", 0.1667, 0.1667, 0.265], ["H", 0.3333, 0.5, 0.265], ["H", 0.5, 0.8333, 0.265], ["H", 0.5, 0.3333, 0.265], ["H", 0.6667, 0.6667, 0.265], ["H", 0.8333, 0.0, 0.265], ["H", 0.6667, 0.1667, 0.265], ["H", 0.8333, 0.5, 0.265], ["H", 0.0, 0.8333, 0.265], ["H", 0.0, 0.3333, 0.265], ["N", 0.1733, 0.1177, 0.8395], ["N", 0.8162, 0.1913, 0.7554], ["Be", 0.1914, 0.9982, 0.6688], ["O", 0.8219, 0.2966, 0.8655], ["Be", 0.6163, 0.6998, 0.895], ["Be", 0.6738, 0.2367, 0.88], ["Si", 0.8232, 0.003, 0.9509], ["N", 0.8089, 0.151, 0.9627], ["N", 0.422, 0.2683, 0.8007], ["N", 0.8672, 0.1756, 0.6535], ["Si", 0.6653, 0.2049, 0.7529], ["Si", 0.2925, 0.6976, 0.7597], ["N", 0.6325, 0.1884, 0.7137], ["Be", 0.4984, 0.4832, 0.9311], ["Si", 0.8191, 0.0094, 0.6684], ["O", 0.4763, 0.6066, 0.9145], ["Si", 0.8273, 0.9549, 0.8823], ["Si", 0.9975, 0.665, 0.95], ["N", 0.1176, 0.3723, 0.8483], ["Be", 0.4315, 0.9596, 0.9293], ["O", 0.4783, 0.7986, 0.754], ["Si", 0.4087, 0.3317, 0.7274], ["Si", 0.1556, 0.378, 0.7282], ["N", 0.6535, 0.8365, 0.8715], ["Si", 0.676, 0.1802, 0.9477], ["Si", 0.3149, 0.4805, 0.8416], ["O", 0.858, 0.5411, 0.8075], ["N", 0.4659, 0.1915, 0.8628], ["O", 0.8521, 0.658, 0.9637], ["Be", 0.3921, 0.0191, 0.8754], ["Be", 0.0042, 0.323, 0.6684], ["O", 0.9717, 0.0106, 0.9634], ["O", 0.3883, 0.6515, 0.852], ["O", 0.2875, 0.1636, 0.6564], ["O", 0.4735, 0.8884, 0.6961], ["O", 0.2139, 0.5646, 0.9179], ["O", 0.426, 0.4444, 0.7529], ["Si", 0.3636, 0.2272, 0.8371], ["Be", 0.1771, 0.8702, 0.9262], ["O", 0.1508, 0.36, 0.9616], ["O", 0.9986, 0.4801, 0.6536], ["N", 0.9361, 0.1268, 0.8057], ["Be", 0.0898, 0.059, 0.8792], ["O", 0.0743, 0.6798, 0.6961], ["Si", 0.382, 0.124, 0.7768], ["O", 0.232, 0.5459, 0.7397], ["O", 0.4411, 0.8351, 0.9168], ["O", 0.369, 0.1794, 0.7423], ["N", 0.7744, 0.7029, 0.697], ["O", 0.0166, 0.8638, 0.7273], ["O", 0.2323, 0.9966, 0.7884], ["O", 0.5057, 0.4948, 0.964], ["O", 0.8368, 0.6322, 0.7537], ["O", 0.1061, 0.6234, 0.8347], ["O", 0.3455, 0.7278, 0.6557], ["Si", 0.6569, 0.332, 0.6926], ["Si", 0.9396, 0.5744, 0.6748], ["Be", 0.4602, 0.322, 0.8815], ["O", 0.3939, 0.3859, 0.857], ["Si", 0.9624, 0.2528, 0.7784], ["O", 0.8049, 0.001, 0.9159], ["Si", 0.886, 0.721, 0.8901], ["O", 0.2623, 0.9491, 0.6969], ["Be", 0.075, 0.4699, 0.8226], ["O", 0.1991, 0.8697, 0.6501], ["O", 0.455, 0.3297, 0.9154], ["O", 0.184, 0.1512, 0.9056], ["N", 0.3243, 0.0053, 0.9115], ["O", 0.217, 0.7805, 0.7439], ["Be", 0.1343, 0.9717, 0.8148], ["N", 0.893, 0.6661, 0.6511], ["O", 0.6759, 0.3173, 0.9638], ["Si", 0.0885, 0.4364, 0.9383], ["O", 0.5183, 0.0324, 0.9613], ["N", 0.5143, 0.0703, 0.7731], ["O", 0.7712, 0.0366, 0.7028], ["O", 0.0284, 0.8203, 0.823], ["Be", 0.6153, 0.0367, 0.7021], ["Si", 0.3165, 0.1596, 0.924], ["Si", 0.135, 0.8169, 0.7189], ["N", 0.6073, 0.9146, 0.8145], ["Si", 0.9637, 0.2904, 0.8761], ["O", 0.3191, 0.1627, 0.9609], ["N", 0.9471, 0.8947, 0.8822], ["O", 0.524, 0.5348, 0.6556], ["Si", 0.4908, 0.9047, 0.7866], ["N", 0.6628, 0.8608, 0.6555], ["O", 0.825, 0.4557, 0.6975], ["Be", 0.8783, 0.7899, 0.6694], ["O", 0.6492, 0.3188, 0.6553], ["N", 0.5493, 0.4069, 0.7031], ["O", 0.0946, 0.2678, 0.7559], ["Si", 0.5991, 0.5825, 0.6896], ["O", 0.5165, 0.6676, 0.7042], ["N", 0.1535, 0.8179, 0.9605], ["Si", 0.4476, 0.4371, 0.7896], ["N", 0.0019, 0.5089, 0.9594], ["Be", 0.2686, 0.7519, 0.8298], ["Si", 0.3798, 0.6752, 0.9284], ["Si", 0.9693, 0.6571, 0.8314], ["O", 0.0151, 0.3214, 0.7051], ["O", 0.8867, 0.6179, 0.8635], ["O", 0.6837, 0.3584, 0.765], ["Si", 0.0523, 0.1824, 0.8355], ["O", 0.3976, 0.8879, 0.854], ["O", 0.2633, 0.3249, 0.7079], ["O", 0.4773, 0.019, 0.6511], ["O", 0.7215, 0.645, 0.9026], ["Be", 0.8583, 0.1884, 0.7203], ["N", 0.9641, 0.9672, 0.6587], ["O", 0.9906, 0.3282, 0.9116], ["Si", 0.8361, 0.7558, 0.7325], ["O", 0.0137, 0.4087, 0.7928], ["N", 0.3311, 0.4736, 0.8054], ["O", 0.6455, 0.1741, 0.9123], ["Si", 0.7505, 0.5184, 0.7803], ["O", 0.7358, 0.8127, 0.7473], ["O", 0.6864, 0.8535, 0.9645], ["N", 0.3203, 0.7668, 0.7955], ["O", 0.1617, 0.3362, 0.6543], ["O", 0.3636, 0.6716, 0.9647], ["N", 0.9441, 0.1233, 0.8672], ["Be", 0.2428, 0.2752, 0.6724], ["Si", 0.5216, 0.8288, 0.849], ["Be", 0.5839, 0.7602, 0.7358], ["O", 0.6231, 0.5453, 0.7931], ["Be", 0.7731, 0.0105, 0.8092], ["O", 0.0129, 0.7208, 0.9144], ["Si", 0.3529, 0.8857, 0.6713], ["Be", 0.5147, 0.7793, 0.6786]]}, "structure_after_r2scan": {"lattice_angstrom": [[9.228, 5.328, 0.0], [-9.228, 5.328, 0.0], [0.0, 0.0, 44.422]], "sites_fractional": [["Si", 0.9987, 0.4954, 0.6156], ["Si", 0.1686, 0.8373, 0.6138], ["Si", 0.9895, 0.9917, 0.619], ["Si", 0.1664, 0.334, 0.6168], ["Si", 0.3344, 0.676, 0.618], ["Si", 0.326, 0.167, 0.6176], ["Si", 0.5091, 0.5084, 0.6189], ["Si", 0.6645, 0.8359, 0.6176], ["Si", 0.4996, 0.0045, 0.6151], ["Si", 0.6631, 0.3277, 0.6187], ["Si", 0.8448, 0.6629, 0.616], ["Si", 0.8379, 0.1671, 0.6166], ["C", 0.1651, 0.6665, 0.6031], ["C", 0.3339, 0.0064, 0.6013], ["C", 0.1607, 0.1645, 0.6038], ["C", 0.337, 0.5055, 0.6057], ["C", 0.4981, 0.8352, 0.6022], ["C", 0.4975, 0.3341, 0.6053], ["C", 0.6734, 0.6696, 0.6039], ["C", 0.831, 0.9982, 0.602], ["C", 0.6685, 0.1675, 0.6031], ["C", 0.8299, 0.4909, 0.6022], ["C", 0.0024, 0.8363, 0.6017], ["C", 0.0034, 0.3348, 0.6018], ["Si", 0.1665, 0.6663, 0.5601], ["Si", 0.3335, 0.0021, 0.5595], ["Si", 0.1647, 0.1653, 0.5607], ["Si", 0.3344, 0.5016, 0.5612], ["Si", 0.4999, 0.8335, 0.5601], ["Si", 0.4995, 0.3333, 0.5612], ["Si", 0.6682, 0.6674, 0.561], ["Si", 0.833, 0.9992, 0.5603], ["Si", 0.6673, 0.1669, 0.5604], ["Si", 0.832, 0.4974, 0.5601], ["Si", 0.0002, 0.8348, 0.5598], ["Si", 0.0004, 0.3332, 0.5598], ["C", 0.1667, 0.5, 0.5462], ["C", 0.3333, 0.8333, 0.5462], ["C", 0.1667, 1.0, 0.5462], ["C", 0.3333, 0.3333, 0.5462], ["C", 0.5, 0.6667, 0.5462], ["C", 0.5, 0.1667, 0.5462], ["C", 0.6667, 0.5, 0.5462], ["C", 0.8333, 0.8333, 0.5462], ["C", 0.6667, 1.0, 0.5462], ["C", 0.8333, 0.3333, 0.5462], ["C", 0.0, 0.6667, 0.5462], ["C", 0.0, 0.1667, 0.5462], ["Si", 0.1667, 0.5, 0.5035], ["Si", 0.3333, 0.8333, 0.5035], ["Si", 0.1667, 1.0, 0.5035], ["Si", 0.3333, 0.3333, 0.5035], ["Si", 0.5, 0.6667, 0.5035], ["Si", 0.5, 0.1667, 0.5035], ["Si", 0.6667, 0.5, 0.5035], ["Si", 0.8333, 0.8333, 0.5035], ["Si", 0.6667, 1.0, 0.5035], ["Si", 0.8333, 0.3333, 0.5035], ["Si", 0.0, 0.6667, 0.5035], ["Si", 0.0, 0.1667, 0.5035], ["C", 0.1667, 0.6667, 0.4893], ["C", 0.3333, 0.0, 0.4893], ["C", 0.1667, 0.1667, 0.4893], ["C", 0.3333, 0.5, 0.4893], ["C", 0.5, 0.8333, 0.4893], ["C", 0.5, 0.3333, 0.4893], ["C", 0.6667, 0.6667, 0.4893], ["C", 0.8333, 0.0, 0.4893], ["C", 0.6667, 0.1667, 0.4893], ["C", 0.8333, 0.5, 0.4893], ["C", 0.0, 0.8333, 0.4893], ["C", 0.0, 0.3333, 0.4893], ["Si", 0.1667, 0.6667, 0.4469], ["Si", 0.3333, 0.0, 0.4469], ["Si", 0.1667, 0.1667, 0.4469], ["Si", 0.3333, 0.5, 0.4469], ["Si", 0.5, 0.8333, 0.4469], ["Si", 0.5, 0.3333, 0.4469], ["Si", 0.6667, 0.6667, 0.4469], ["Si", 0.8333, 0.0, 0.4469], ["Si", 0.6667, 0.1667, 0.4469], ["Si", 0.8333, 0.5, 0.4469], ["Si", 0.0, 0.8333, 0.4469], ["Si", 0.0, 0.3333, 0.4469], ["C", 1.0, 0.5, 0.4328], ["C", 0.1667, 0.8333, 0.4328], ["C", 0.0, 0.0, 0.4328], ["C", 0.1667, 0.3333, 0.4328], ["C", 0.3333, 0.6667, 0.4328], ["C", 0.3333, 0.1667, 0.4328], ["C", 0.5, 0.5, 0.4328], ["C", 0.6667, 0.8333, 0.4328], ["C", 0.5, 1.0, 0.4328], ["C", 0.6667, 0.3333, 0.4328], ["C", 0.8333, 0.6667, 0.4328], ["C", 0.8333, 0.1667, 0.4328], ["Si", 1.0, 0.5, 0.3902], ["Si", 0.1667, 0.8333, 0.3902], ["Si", 0.0, 0.0, 0.3902], ["Si", 0.1667, 0.3333, 0.3902], ["Si", 0.3333, 0.6667, 0.3902], ["Si", 0.3333, 0.1667, 0.3902], ["Si", 0.5, 0.5, 0.3902], ["Si", 0.6667, 0.8333, 0.3902], ["Si", 0.5, 1.0, 0.3902], ["Si", 0.6667, 0.3333, 0.3902], ["Si", 0.8333, 0.6667, 0.3902], ["Si", 0.8333, 0.1667, 0.3902], ["C", 0.1667, 0.6667, 0.376], ["C", 0.3333, 0.0, 0.376], ["C", 0.1667, 0.1667, 0.376], ["C", 0.3333, 0.5, 0.376], ["C", 0.5, 0.8333, 0.376], ["C", 0.5, 0.3333, 0.376], ["C", 0.6667, 0.6667, 0.376], ["C", 0.8333, 0.0, 0.376], ["C", 0.6667, 0.1667, 0.376], ["C", 0.8333, 0.5, 0.376], ["C", 0.0, 0.8333, 0.376], ["C", 0.0, 0.3333, 0.376], ["H", 0.1667, 0.6667, 0.3519], ["H", 0.3333, 0.0, 0.3519], ["H", 0.1667, 0.1667, 0.3519], ["H", 0.3333, 0.5, 0.3519], ["H", 0.5, 0.8333, 0.3519], ["H", 0.5, 0.3333, 0.3519], ["H", 0.6667, 0.6667, 0.3519], ["H", 0.8333, 0.0, 0.3519], ["H", 0.6667, 0.1667, 0.3519], ["H", 0.8333, 0.5, 0.3519], ["H", 0.0, 0.8333, 0.3519], ["H", 0.0, 0.3333, 0.3519], ["Si", 0.999, 0.4963, 0.9996], ["Si", 0.1662, 0.8308, 0.9985], ["Si", 0.9962, 0.9998, 0.0003], ["Si", 0.1637, 0.3361, 0.9987], ["Si", 0.3373, 0.6649, 0.0005], ["Si", 0.33, 0.1646, 0.998], ["Si", 0.4994, 0.4956, 0.9995], ["Si", 0.6671, 0.8318, 0.0013], ["Si", 0.4998, 0.0006, 0.0003], ["Si", 0.6666, 0.3307, 0.0006], ["Si", 0.8331, 0.6639, 0.0005], ["Si", 0.8289, 0.1636, 0.0017], ["C", 0.1676, 0.6644, 0.0135], ["C", 0.3318, 0.9987, 0.0126], ["C", 0.1657, 0.1681, 0.0124], ["C", 0.3327, 0.4969, 0.0141], ["C", 0.5006, 0.8345, 0.014], ["C", 0.4982, 0.3285, 0.0135], ["C", 0.6661, 0.6641, 0.0138], ["C", 0.8321, 0.9992, 0.0158], ["C", 0.664, 0.1646, 0.0154], ["C", 0.8329, 0.4975, 0.0144], ["C", 0.0001, 0.8338, 0.0137], ["C", 0.9974, 0.3312, 0.0141], ["Si", 0.1667, 0.6661, 0.0562], ["Si", 0.3329, 0.9997, 0.056], ["Si", 0.1668, 0.1674, 0.0559], ["Si", 0.3328, 0.4989, 0.0564], ["Si", 0.5001, 0.834, 0.0567], ["Si", 0.4993, 0.3319, 0.0562], ["Si", 0.6668, 0.6661, 0.0565], ["Si", 0.8332, 0.9999, 0.0574], ["Si", 0.6659, 0.1661, 0.0572], ["Si", 0.8333, 0.4994, 0.0567], ["Si", 0.0, 0.8336, 0.0563], ["Si", 0.9997, 0.3333, 0.0566], ["C", 0.1667, 0.5, 0.0707], ["C", 0.3333, 0.8333, 0.0707], ["C", 0.1667, 1.0, 0.0707], ["C", 0.3333, 0.3333, 0.0707], ["C", 0.5, 0.6667, 0.0707], ["C", 0.5, 0.1667, 0.0707], ["C", 0.6667, 0.5, 0.0707], ["C", 0.8333, 0.8333, 0.0707], ["C", 0.6667, 1.0, 0.0707], ["C", 0.8333, 0.3333, 0.0707], ["C", 0.0, 0.6667, 0.0707], ["C", 0.0, 0.1667, 0.0707], ["Si", 0.1667, 0.5, 0.1134], ["Si", 0.3333, 0.8333, 0.1134], ["Si", 0.1667, 1.0, 0.1134], ["Si", 0.3333, 0.3333, 0.1134], ["Si", 0.5, 0.6667, 0.1134], ["Si", 0.5, 0.1667, 0.1134], ["Si", 0.6667, 0.5, 0.1134], ["Si", 0.8333, 0.8333, 0.1134], ["Si", 0.6667, 1.0, 0.1134], ["Si", 0.8333, 0.3333, 0.1134], ["Si", 0.0, 0.6667, 0.1134], ["Si", 0.0, 0.1667, 0.1134], ["C", 0.1667, 0.6667, 0.1276], ["C", 0.3333, 0.0, 0.1276], ["C", 0.1667, 0.1667, 0.1276], ["C", 0.3333, 0.5, 0.1276], ["C", 0.5, 0.8333, 0.1276], ["C", 0.5, 0.3333, 0.1276], ["C", 0.6667, 0.6667, 0.1276], ["C", 0.8333, 0.0, 0.1276], ["C", 0.6667, 0.1667, 0.1276], ["C", 0.8333, 0.5, 0.1276], ["C", 0.0, 0.8333, 0.1276], ["C", 0.0, 0.3333, 0.1276], ["Si", 0.1667, 0.6667, 0.1701], ["Si", 0.3333, 0.0, 0.1701], ["Si", 0.1667, 0.1667, 0.1701], ["Si", 0.3333, 0.5, 0.1701], ["Si", 0.5, 0.8333, 0.1701], ["Si", 0.5, 0.3333, 0.1701], ["Si", 0.6667, 0.6667, 0.1701], ["Si", 0.8333, 0.0, 0.1701], ["Si", 0.6667, 0.1667, 0.1701], ["Si", 0.8333, 0.5, 0.1701], ["Si", 0.0, 0.8333, 0.1701], ["Si", 0.0, 0.3333, 0.1701], ["C", 1.0, 0.5, 0.1841], ["C", 0.1667, 0.8333, 0.1841], ["C", 0.0, 0.0, 0.1841], ["C", 0.1667, 0.3333, 0.1841], ["C", 0.3333, 0.6667, 0.1841], ["C", 0.3333, 0.1667, 0.1841], ["C", 0.5, 0.5, 0.1841], ["C", 0.6667, 0.8333, 0.1841], ["C", 0.5, 1.0, 0.1841], ["C", 0.6667, 0.3333, 0.1841], ["C", 0.8333, 0.6667, 0.1841], ["C", 0.8333, 0.1667, 0.1841], ["Si", 1.0, 0.5, 0.2267], ["Si", 0.1667, 0.8333, 0.2267], ["Si", 0.0, 0.0, 0.2267], ["Si", 0.1667, 0.3333, 0.2267], ["Si", 0.3333, 0.6667, 0.2267], ["Si", 0.3333, 0.1667, 0.2267], ["Si", 0.5, 0.5, 0.2267], ["Si", 0.6667, 0.8333, 0.2267], ["Si", 0.5, 1.0, 0.2267], ["Si", 0.6667, 0.3333, 0.2267], ["Si", 0.8333, 0.6667, 0.2267], ["Si", 0.8333, 0.1667, 0.2267], ["C", 0.1667, 0.6667, 0.2409], ["C", 0.3333, 0.0, 0.2409], ["C", 0.1667, 0.1667, 0.2409], ["C", 0.3333, 0.5, 0.2409], ["C", 0.5, 0.8333, 0.2409], ["C", 0.5, 0.3333, 0.2409], ["C", 0.6667, 0.6667, 0.2409], ["C", 0.8333, 0.0, 0.2409], ["C", 0.6667, 0.1667, 0.2409], ["C", 0.8333, 0.5, 0.2409], ["C", 0.0, 0.8333, 0.2409], ["C", 0.0, 0.3333, 0.2409], ["H", 0.1667, 0.6667, 0.265], ["H", 0.3333, 0.0, 0.265], ["H", 0.1667, 0.1667, 0.265], ["H", 0.3333, 0.5, 0.265], ["H", 0.5, 0.8333, 0.265], ["H", 0.5, 0.3333, 0.265], ["H", 0.6667, 0.6667, 0.265], ["H", 0.8333, 0.0, 0.265], ["H", 0.6667, 0.1667, 0.265], ["H", 0.8333, 0.5, 0.265], ["H", 0.0, 0.8333, 0.265], ["H", 0.0, 0.3333, 0.265], ["N", 0.1762, 0.1021, 0.8407], ["N", 0.8176, 0.1765, 0.7557], ["Be", 0.2142, 0.9959, 0.6695], ["O", 0.8178, 0.2791, 0.866], ["Be", 0.6126, 0.684, 0.8948], ["Be", 0.6659, 0.2191, 0.8794], ["Si", 0.8225, 0.9971, 0.9509], ["N", 0.8067, 0.1438, 0.9626], ["N", 0.4248, 0.254, 0.8014], ["N", 0.8669, 0.1694, 0.6539], ["Si", 0.6673, 0.1914, 0.7531], ["Si", 0.2946, 0.6842, 0.7601], ["N", 0.6336, 0.1773, 0.7139], ["Be", 0.4946, 0.4714, 0.9314], ["Si", 0.8184, 0.0017, 0.6683], ["O", 0.4742, 0.5955, 0.9151], ["Si", 0.8262, 0.9401, 0.8825], ["Si", 0.9938, 0.656, 0.9499], ["N", 0.1189, 0.3561, 0.8491], ["Be", 0.4349, 0.9533, 0.9291], ["O", 0.4807, 0.7846, 0.7545], ["Si", 0.411, 0.3194, 0.728], ["Si", 0.1569, 0.3641, 0.7289], ["N", 0.6524, 0.8226, 0.8719], ["Si", 0.6739, 0.1728, 0.9479], ["Si", 0.3165, 0.4642, 0.8425], ["O", 0.862, 0.5269, 0.8072], ["N", 0.4723, 0.1792, 0.8636], ["O", 0.8501, 0.6516, 0.9639], ["Be", 0.3912, 0.0039, 0.876], ["Be", 0.005, 0.3143, 0.6688], ["O", 0.9707, 0.006, 0.9638], ["O", 0.3921, 0.6333, 0.8535], ["O", 0.2893, 0.1572, 0.6568], ["O", 0.4766, 0.8765, 0.6965], ["O", 0.2128, 0.5561, 0.9182], ["O", 0.4292, 0.4313, 0.7537], ["Si", 0.3672, 0.2126, 0.8378], ["Be", 0.1765, 0.8599, 0.9262], ["O", 0.1488, 0.3538, 0.9619], ["O", 0.9994, 0.4737, 0.6536], ["N", 0.9398, 0.1085, 0.8059], ["Be", 0.0911, 0.0413, 0.8797], ["O", 0.0769, 0.671, 0.6959], ["Si", 0.3847, 0.1106, 0.7773], ["O", 0.2331, 0.5312, 0.7405], ["O", 0.4427, 0.827, 0.9169], ["O", 0.3692, 0.1663, 0.7428], ["N", 0.776, 0.6907, 0.6972], ["O", 0.0198, 0.8528, 0.7272], ["O", 0.2353, 0.9832, 0.7892], ["O", 0.5037, 0.4865, 0.9642], ["O", 0.84, 0.62, 0.7538], ["O", 0.1073, 0.6061, 0.8353], ["O", 0.3446, 0.7178, 0.6556], ["Si", 0.6591, 0.3212, 0.6929], ["Si", 0.9401, 0.5662, 0.675], ["Be", 0.4672, 0.312, 0.8821], ["O", 0.3969, 0.3702, 0.8577], ["Si", 0.9629, 0.2339, 0.7789], ["O", 0.8062, 0.9903, 0.9159], ["Si", 0.8821, 0.704, 0.8896], ["O", 0.2702, 0.9388, 0.6976], ["Be", 0.0795, 0.4536, 0.823], ["O", 0.2032, 0.864, 0.6506], ["O", 0.4523, 0.3176, 0.9158], ["O", 0.1792, 0.1349, 0.9064], ["N", 0.3236, 0.9946, 0.9118], ["O", 0.2187, 0.7665, 0.744], ["Be", 0.137, 0.958, 0.8156], ["N", 0.8979, 0.6622, 0.6515], ["O", 0.675, 0.3107, 0.9638], ["Si", 0.0858, 0.4283, 0.9383], ["O", 0.5167, 0.0258, 0.9617], ["N", 0.5162, 0.0566, 0.7734], ["O", 0.7734, 0.0262, 0.7031], ["O", 0.0362, 0.8052, 0.8243], ["Be", 0.6179, 0.0263, 0.7025], ["Si", 0.3141, 0.1475, 0.9244], ["Si", 0.1387, 0.8059, 0.7191], ["N", 0.6066, 0.898, 0.8151], ["Si", 0.9609, 0.2747, 0.8764], ["O", 0.3158, 0.1534, 0.9612], ["N", 0.945, 0.8785, 0.8822], ["O", 0.5261, 0.5271, 0.6559], ["Si", 0.4921, 0.8907, 0.7871], ["N", 0.6604, 0.8543, 0.6557], ["O", 0.8271, 0.4463, 0.6978], ["Be", 0.8822, 0.7849, 0.6701], ["O", 0.6511, 0.3123, 0.6555], ["N", 0.5505, 0.3952, 0.7034], ["O", 0.0952, 0.2505, 0.7559], ["Si", 0.6006, 0.5708, 0.69], ["O", 0.5188, 0.6563, 0.7047], ["N", 0.1485, 0.8092, 0.9604], ["Si", 0.4505, 0.4232, 0.7904], ["N", 0.9994, 0.5008, 0.9595], ["Be", 0.2653, 0.7422, 0.8295], ["Si", 0.3789, 0.6665, 0.9285], ["Si", 0.971, 0.6398, 0.8317], ["O", 0.0172, 0.3086, 0.7055], ["O", 0.8851, 0.6001, 0.8634], ["O", 0.6851, 0.3448, 0.7651], ["Si", 0.0542, 0.1668, 0.8361], ["O", 0.3933, 0.8695, 0.8541], ["O", 0.2655, 0.3135, 0.7083], ["O", 0.4783, 0.0101, 0.6517], ["O", 0.7165, 0.6265, 0.9017], ["Be", 0.8639, 0.1756, 0.7209], ["N", 0.9568, 0.9586, 0.6586], ["O", 0.9899, 0.3173, 0.9117], ["Si", 0.8387, 0.7435, 0.7327], ["O", 0.0155, 0.3895, 0.7935], ["N", 0.3319, 0.4563, 0.8063], ["O", 0.639, 0.1602, 0.9126], ["Si", 0.7531, 0.5049, 0.7802], ["O", 0.7393, 0.8006, 0.7479], ["O", 0.6861, 0.8483, 0.9647], ["N", 0.3213, 0.7519, 0.7958], ["O", 0.1629, 0.3303, 0.6548], ["O", 0.363, 0.6661, 0.9647], ["N", 0.9417, 0.1084, 0.8673], ["Be", 0.2435, 0.2678, 0.6727], ["Si", 0.5195, 0.8112, 0.8493], ["Be", 0.5867, 0.7473, 0.7365], ["O", 0.6263, 0.5312, 0.7937], ["Be", 0.7752, 0.9917, 0.8104], ["O", 0.0078, 0.7046, 0.9141], ["Si", 0.3569, 0.873, 0.6716], ["Be", 0.5199, 0.7698, 0.6792]]}, "definitions": "The barrier for holes is the channel's valence edge less the insulator's, and that for electrons is the insulator's conduction edge less the channel's. By our own rule, the glass's valence edge passes over one filled level for every 20 anions, which in oxides usually puts it 0.2 to 0.7 eV under the highest, and with nitrogen can put it further. Its conduction edge passes over up to as many empty levels that are spread over fewer than ten atoms.", "run_times": ["r²SCAN and HSE06 on the channel's crystal (8 atoms): 8 s on 16 vCPUs (Intel Xeon).", "melt, quench and vibrations of the glass with PET-MAD, 6 runs (131 atoms): 2,551 to 3,394 s each on 4 vCPUs (AMD EPYC).", "r²SCAN relaxation of the glass in the DFT code, 6 runs (131 atoms): 163 to 648 s each on 16 vCPUs (AMD EPYC, Intel Xeon).", "levels of the glass in the DFT code, once with HSE06 and twice with dielectric-dependent PBE0, 6 runs (131 atoms): 160 to 333 s each on 16 vCPUs (AMD EPYC, Intel Xeon).", "melt and quench of the insulator on the channel with PET-MAD, 10 runs (298 atoms): 1,390 to 1,984 s each on 16 vCPUs (AMD EPYC).", "r²SCAN relaxation of the stack in the DFT code, 10 runs (394 atoms): 148 to 304 s each on 16 vCPUs (AMD EPYC, Intel Xeon)."]}